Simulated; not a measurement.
{"formula": "CaMoO3", "space_group": "C2/c", "property": "surface energy and band edges", "of": {"face": "(0 0 1)", "terminations": ["O, with Mo at 0.63 Å beneath it as cut", "Ca, with 2 O at 0.14 Å beneath it as cut"]}, "method": {"name": "r²SCAN+U (U = 2.7 eV on Mo) on a slab", "program": "dft"}, "notes": ["The slab's two sides differ, so its energy and stress are their means, and any pair of numbers is in the order of the terminations.", "With a U, the d or f electrons at a face may have several states, and no other was sought.", "The slab is bare and stoichiometric. A learned potential (PET-OMat) chose its cut.", "The remaining notes are on the crystal's structure and ground state.", "The gap in r²SCAN+U may be too narrow, but a U on Mo or W can also open a gap in a crystal that is really a metal.", "r²SCAN+U can choose the wrong magnetic order, or give one to a crystal that really has none."], "caution": "Some of these results are doubtful; see the notes after them.", "values": {"mean_surface_energy_J_per_m2": null, "ionisation_energy_eV": null, "electron_affinity_eV": null}, "structure": {"cell": {"a": 9.697, "b": 5.569, "c": 9.579, "beta": 109.68}, "sites": [["Ca", "8f", 0.1344, 0.2243, 0.6333], ["Mo", "4c", 0.25, 0.25, 0], ["Mo", "4e", 0, 0.2577, 0.25], ["O", "8f", 0.076, 0.2369, 0.0687], ["O", "8f", 0.1538, 0.4792, 0.8507], ["O", "8f", 0.1641, 0.0117, 0.3524]], "relaxed_in": "r²SCAN+U (U = 2.7 eV on Mo)", "starting_structure": "a calculated one from the Alexandria database", "slab": {"atoms": 120, "thickness_A": 27.1, "surface_cell": {"a": 5.59, "b": 9.66, "gamma": 90.3}}}, "ground_state": {"method": "r²SCAN+U", "program": "dft", "energy_above_hull_meV_per_atom": 31, "magnetic_order": "antiferromagnetic"}, "notes_on_the_results": {"notes": ["Those differ slightly, which adds to the error of any difference between the runs, and can by itself fail a check.", "As cut, the slab has an electric field inside, from a polar cut or from charge that passes between its sides, and it wasn't relaxed. Another termination of this face needn't have one. Such a field tilts a slab's levels, and makes its energy depend on its thickness. So its figures are unreliable, and none is given as a value.", "The cut breaks 11.1 Mo–O (1.91 to 2.10 Å) and 7.4 Ca–O (2.30 to 2.68 Å) bonds per nm², besides 11.1 Ca–O (3.03 to 3.05 Å) contacts, for the two new faces together.", "The remaining notes are on the crystal's structure and ground state.", "Started from a learned potential's guess instead, DFT relaxes the crystal into another form, with space group C2/c and 12.14 Å³ per atom, which is 4 meV per atom lower.", "The crystal lies 31 meV per atom above another structure of this formula, one from the Materials Project in space group P2_1/c.", "In its magnetic order, a distortion shifts atoms by up to 0.02 Å, which is averaged out in the structure that is given."], "on_the_method": {"known_error": "None applies, since it gives no value."}}, "run_times": {"this_property": ["The learned potential PET-OMat, first guess at the structure, which DFT may not use (40 atoms): 11 s on 4 vCPUs (AMD EPYC).", "The learned potential PET-OMat, screening and relaxations of candidate slabs, 5 runs: from 8 s (at most 96 atoms) to 17 min (at most 200 atoms, 10 faces) on 16 vCPUs, summing to 35 min.", "r²SCAN+U relaxation in a fixed cell, 6 runs (spin-polarised): from 71 s (40 atoms, 36 k-points, 7 steps) to 23 min (80 atoms, 6 k-points, cell with vacuum, 24 steps) on 16 vCPUs, summing to 41 min.", "r²SCAN+U single point, 9 runs (spin-polarised): from 20 s (40 atoms, 40 k-points) to 4.6 min (120 atoms, 9 k-points, cell with vacuum) on 16 vCPUs, summing to 13 min.", "r²SCAN+U single point (120 atoms, 60 k-points, spin-polarised, cell with vacuum): 35 min on 32 vCPUs (Intel Xeon).", "r²SCAN+U single point (120 atoms, 12 k-points, spin-polarised, cell with vacuum): 67 min on 32 vCPUs (Intel Xeon).", "r²SCAN+U single point with band energies (40 atoms, 18 k-points, bands at 1 k-point, spin-polarised): 19 s on 16 vCPUs (AMD EPYC).", "HSE06 single point with band energies, 2 runs (40 atoms, 18 k-points, bands at 6 k-points, spin-polarised): 2.2 min each on 32 vCPUs (Intel Xeon).", "PBEsol+U single point, 2 runs (40 atoms, 8 k-points, spin-polarised): 17 to 25 s each on 4 vCPUs (AMD EPYC).", "PBEsol+U search for the lowest filling of the orbitals (40 atoms, 8 k-points, spin-polarised, light settings): 3.7 min on 4 vCPUs (AMD EPYC).", "Together these used 81 vCPU-hours.", "These runs were for 4 cuts of its faces together."]}}